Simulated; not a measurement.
{"formula": "CdZn4Te4S", "space_group": "Imm2", "property": "point defect", "of": {"defect": "Cd on Zn's site", "site": ["Zn", "4d", 0, 0.2031, 0.0543]}, "method": {"name": "HSE06 supercell at one k-point, with the atoms held where r²SCAN+rVV10 left them after a search in PBEsol, and corrected for its size", "program": "VASP 6.6.1, with our DFT code for the band gap and the permittivities, and pydefect 0.10.1 for the correction", "known_error": "This sort of defect wasn't checked systematically, but donors' levels deeper than 0.1 eV were 0.3 eV from measured ones on average, and anion vacancies' 0.5 eV."}, "notes": ["Charges from +2 to −2 were calculated, in a supercell of 50 atoms whose images lie 10.5 Å apart. There, at one mean-value k-point, away from Γ, VASP relaxed 18 defect structures with PBEsol, and then, with r²SCAN+rVV10, the best at each charge that the defect held. A relaxation stops, often at its first step in the second functional, once it is predicted to gain under 4 meV more in the first or 8 meV in the second, and that gain is counted. One that runs out of steps may have up to 50 meV left. The size correction (after Kumagai and Oba) uses a static permittivity of 10.2 to 10.3 by axis. Of two sites it is on the one that is lowest at a charge of 0, by 0.04 eV in PBEsol. Its other charges were started only there, and on another site its levels may differ.", "An electron that might trap itself beside it wasn't sought. Only the nearest neighbours are listed, so longer bonds may be left out.", "The remaining notes are on the crystal's structure and ground state.", "The gap in r²SCAN+rVV10 is typically 20 to 30% too narrow, by our tests.", "With spin–orbit coupling a gap in r²SCAN+rVV10 is usually too narrow, so it needn't be nearer the real one than the gap without."], "structure": {"cell": {"a": 4.276, "b": 21.19, "c": 6.039}, "sites": [["Cd", "2a", 0, 0, 0], ["Zn", "4d", 0, 0.2031, 0.0543], ["Zn", "4d", 0, 0.4078, 0.0528], ["Te", "4d", 0, 0.1009, 0.3018], ["Te", "4d", 0, 0.3045, 0.3023], ["S", "2b", 0, 0.5, 0.2638]], "relaxed_in": "r²SCAN+rVV10", "starting_structure": "a calculated one, made by putting other elements into a structure from the Materials Project or the Crystallography Open Database and relaxing it with the learned potential PET-OMat"}, "values": {"host_band_gap_eV": 2.01, "stable_charges": [0], "transition_levels": []}, "ground_state": {"method": "r²SCAN+rVV10", "program": "our DFT code", "energy_above_hull_meV_per_atom": 28, "magnetic_order": "none"}, "notes_on_the_results": {"notes": ["VASP then ran HSE06 on one of the defect's structures and on the perfect cell, with the atoms held. Those are the states that were stable in r²SCAN or might become so, and the hybrid hasn't tested any other charge. The valence-band top is the perfect cell's highest level, moved by r²SCAN's step from its k-point to the true top, and the gap of 2.0 eV is HSE06's by our DFT code. These values leave out spin–orbit coupling, which narrows the ground state's gap by 0.20 eV.", "The defect is neutral at every Fermi level, with no level found in the gap. No positive state was found to be stable in the gap. No negative state was found to be stable in the gap.", "Counting from the valence-band top, the study from r²SCAN+rVV10's energies, in the same gap, has no level in the gap.", "At a charge of 0, it has 4 Te at 2.77 Å, where Zn had 4 Te at 2.63 Å."]}, "run_times": {"this_property": ["Our DFT code, r²SCAN single point (10 atoms, 36 k-points): 5 s on 4 vCPUs (AMD EPYC 9R45).", "Our DFT code, r²SCAN single point (10 atoms, 200 k-points): 8 s on 16 vCPUs (Intel Xeon).", "Our DFT code, r²SCAN single point with band energies, 3 runs (10 atoms): from 15 s (36 k-points, bands at 4 k-points) to 32 s (36 k-points, bands at 60 k-points) on 4 vCPUs (Intel Xeon), summing to 68 s.", "Our DFT code, HSE06 single point with band energies (10 atoms, 48 k-points, bands at 1 k-point): 57 s on 16 vCPUs (AMD EPYC).", "Our DFT code, r²SCAN DFPT Γ-point phonons, permittivity and Born charges with their ground state (10 atoms, 64 k-points, 432-point k-mesh for the density and further k-points of its own for the field's response): 7 s on one H100 GPU.", "pydefect, finite-size charge corrections, 14 runs: 2 to 3 s each on 4 vCPUs, summing to 39 s.", "Its runs, timed or not, include those on the perfect crystal, and the semilocal search for the defect's structures."]}}